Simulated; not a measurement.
{"formula": "NaVSi2O6", "space_group": "C2/c", "property": "relaxed structure and ground state", "method": {"name": "r²SCAN+D4", "program": "dft", "in_general": "The crystal is relaxed with density functional theory in a plane-wave PAW code, using r²SCAN+D4, with spin. That is r²SCAN, a meta-GGA functional, with the D4 correction for dispersion forces. DFT starts from a learned potential's guess (PET-MAD or PET-OMat) where that lies near the starting structure, and from the starting structure too where the guess goes far. A few collinear magnetic orders are tried wherever a moment survives, and the relaxation keeps the starting symmetry unless such an order lowers it. All this is at 0 K, for perfectly ordered crystals, without zero-point energy, spin–orbit coupling or a Hubbard U. D4 adds an attraction between pairs of atoms, whose strength goes by their elements, their numbers of neighbours and their estimated charges, and a term for triples. For many elements the pairs' strength can change abruptly with the number of neighbours, which put steps of up to 40 meV per atom in the energies of their measured crystals as we scaled the cells. Such steps turned up with Be, Na, Mg, K, Ca, Cr, Mn, Fe, Co, Ni, Rb, Sr, Tc, Ru, Pd, In, Sn, Cs, Ba, Eu, Re, Os, Tl and Pb, though seldom with some of them. Smaller ones, of up to about 7 meV per atom, also turned up with some of the other elements, most often Mo and W."}, "notes": ["The dispersion term of r²SCAN+D4 can change abruptly with an atom's number of neighbours. As we scaled measured crystals' cells, this put steps of up to 18 meV per atom in the energies of some with Na. We didn't check this crystal or its elements' references for such a step. One could make its cell and energy wrong."], "values": {"volume_Å3_per_atom": 10.58, "density_g_per_cm3": 3.55, "formation_energy_eV_per_atom": -2.871, "band_gap_eV": 1.07, "least_direct_gap_eV": 1.07, "magnetic_order": "antiferromagnetic", "net_spin_moment_μB_per_formula_unit": 0.0, "largest_atomic_spin_moment_μB": 1.49}, "structure": {"cell": {"a": 9.628, "b": 8.679, "c": 5.28, "beta": 106.53}, "sites": [["Na", "4e", 0, 0.1982, 0.25], ["V", "4e", 0, 0.5925, 0.25], ["Si", "8f", 0.2077, 0.0915, 0.7585], ["O", "8f", 0.1164, 0.418, 0.1478], ["O", "8f", 0.137, 0.2584, 0.6891], ["O", "8f", 0.1468, 0.0111, 0.9867]], "relaxed_in": "r²SCAN+D4", "starting_structure": "a measured one from the Crystallography Open Database", "before_relaxation": {"space_group": "C2/c", "cell": {"a": 9.634, "b": 8.741, "c": 5.296, "beta": 106.9}, "sites": [["Na", "4e", 0, 0.1986, 0.25], ["V", "4e", 0, 0.5949, 0.25], ["Si", "8f", 0.2082, 0.0906, 0.7608], ["O", "8f", 0.1153, 0.4205, 0.144], ["O", "8f", 0.139, 0.2569, 0.6946], ["O", "8f", 0.1476, 0.0092, 0.9868]]}}, "measured": ["Measured at 296 K: a = 9.634 Å, b = 8.741 Å, c = 5.296 Å and β = 106.90° (Ohashi et al., Acta Crystallographica C, 1994; COD 2010143). The relaxed volume is 0.9% smaller. In the measured cell, the relaxed fractional coordinates put every atom within 0.04 Å of its measured place."], "notes_on_the_results": {"notes": ["Relaxed NaVSi₂O₆: space group C2/c, 20 atoms in the primitive cell, 10.58 Å³ per atom, 3.55 g/cm³", "Neighbours: Na has 8 O (6 at 2.35 to 2.42 and 2 at 2.77 Å). V has 6 O (2 at 1.94, 2 at 2.05 and 2 at 2.08 Å) [VO₆ octahedron, angles 83 to 96°]. Si has 4 O at 1.60 to 1.65 Å [SiO₄ tetrahedron, angles 105 to 117°]. O1 has 1 Si at 1.63 Å, 2 V at 2.05 and 2.08 Å and 1 Na at 2.35 Å. O2 has 1 Si at 1.60 Å, 1 V at 1.94 Å (Si–O–V 146°) and 1 Na at 2.38 Å. O3 has 2 Si at 1.64 and 1.65 Å (139° apart) and 2 Na at 2.42 and 2.77 Å. The shortest Na–Si distance is 3.00 Å, Si–Si 3.08 Å, V–V 3.09 Å, Na–V 3.20 Å and V–Si 3.24 Å.", "Formation energy: −2.871 eV per atom, from bcc Na (space group Im-3m), bcc V (space group Im-3m), Si (space group Fd-3m) and O₂ molecules.", "Magnetism: antiferromagnetic, with no net moment. Spins are opposed in all of the V–V pairs at 3.09 Å. The spins form alternating (001) layers, 2.5 Å apart. The moments within atomic spheres, whose radii are about 0.4 of each atom's shortest bond and so grow with it, are V ±1.49 μB.", "This is the lowest state found from 11 collinear starts. On the structure relaxed from parallel spins, rougher runs with fewer k-points give the states these energies in meV per V, by the share of V–V pairs that are opposed: this order (all at 3.12 Å and all at 5.48 Å), −7.7; all at 3.12 Å and half at 5.48 Å, −7.6; all at 3.12 Å and none at 5.48 Å, −7.3; half at 3.12 Å and half at 5.48 Å, −4.0; parallel, 0. With each relaxed and with the full k-points, this state lies 12.2 meV per V below parallel spins. The list leaves out further states, from −3.6 up.", "Band gap (r²SCAN+D4): 1.07 eV, direct, at the zone-boundary point k = (1, 0, 0). The valence bands are as high at a point near k = (0, 0.64, 0), to within 0.01 eV. Here k is in the reciprocal axes of the conventional cell."]}, "run_times": {"this_calculation": ["r²SCAN+D4 single point, 4 runs (20 atoms): from 7 s (60 k-points, light settings) to 17 s (60 k-points, spin-polarised, light settings) on 4 vCPUs (AMD EPYC), summing to 48 s.", "r²SCAN+D4 single point, 12 runs (spin-polarised): from 6 s (20 atoms, 64 k-points, light settings) to 30 s (20 atoms, 175 k-points) on 16 vCPUs, summing to 2.8 min.", "r²SCAN+D4 relaxation, 2 runs (20 atoms, spin-polarised, 6 steps): 14 s (90 k-points) and 18 s (45 k-points) on 16 vCPUs (AMD EPYC).", "r²SCAN+D4 single point with band energies, 2 runs (20 atoms, 175 k-points, spin-polarised): 24 s (bands at 25 k-points) and 35 s (bands at 107 k-points) on 16 vCPUs (AMD EPYC).", "Together these used 73 vCPU-minutes."]}}